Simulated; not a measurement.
{"formula": "Zn2TeSe", "space_group": "Cm", "property": "point defect", "of": {"defect": "Te on Se's site", "site": ["Se", "2a", 0.9276, 0, 0.2906]}, "method": {"name": "HSE06 supercell at one k-point, with the atoms held where r²SCAN+rVV10 left them after a search in PBEsol, and corrected for its size", "program": "VASP 6.6.1, with our DFT code for the band gap and the permittivities, and pydefect 0.10.1 for the correction", "known_error": "This sort of defect wasn't checked systematically, but donors' levels deeper than 0.1 eV were 0.3 eV from measured ones on average, and anion vacancies' 0.5 eV."}, "notes": ["Charges from +2 to −2 were calculated, in a supercell of 48 atoms whose images lie 11.0 Å apart. There, at one mean-value k-point, away from Γ, VASP relaxed 14 defect structures with PBEsol, and then, with r²SCAN+rVV10, the best at each charge that the defect held. A relaxation stops, often at its first step in the second functional, once it is predicted to gain under 4 meV more in the first or 8 meV in the second, and that gain is counted. One that runs out of steps may have up to 50 meV left. The size correction (after Kumagai and Oba) uses a static permittivity of 9.9 to 10.1 by axis. Of two sites it is on the one that is lowest at a charge of 0, by 0.00 eV in PBEsol. Its other charges were started only there, and on another site its levels may differ.", "An electron that might trap itself beside it wasn't sought. Only the nearest neighbours are listed, so longer bonds may be left out.", "The remaining notes are on the crystal's structure and ground state.", "The gap in r²SCAN+rVV10 is typically 20 to 30% too narrow, by our tests.", "With spin–orbit coupling a gap in r²SCAN+rVV10 is usually too narrow, so it needn't be nearer the real one than the gap without."], "caution": "Some of these results are doubtful; see the notes after them.", "structure": {"cell": {"a": 13.736, "b": 4.154, "c": 7.17, "beta": 100.22}, "sites": [["Zn", "2a", 0, 0, 0], ["Zn", "2a", 0.2363, 0, 0.7482], ["Zn", "2a", 0.4827, 0, 0.4668], ["Zn", "2a", 0.7463, 0, 0.2215], ["Te", "2a", 0.4301, 0, 0.8009], ["Te", "2a", 0.6761, 0, 0.54], ["Se", "2a", 0.1819, 0, 0.0543], ["Se", "2a", 0.9276, 0, 0.2906]], "relaxed_in": "r²SCAN+rVV10", "starting_structure": "a calculated one from the Alexandria database"}, "values": {"host_band_gap_eV": 2.1, "stable_charges": [0], "transition_levels": []}, "ground_state": {"method": "r²SCAN+rVV10", "program": "our DFT code", "energy_above_hull_meV_per_atom": 18, "magnetic_order": "none"}, "notes_on_the_results": {"notes": ["VASP then ran HSE06 on one of the defect's structures and on the perfect cell, with the atoms held. Those are the states that were stable in r²SCAN or might become so, and the hybrid hasn't tested any other charge. The valence-band top is the perfect cell's highest level, moved by r²SCAN's step from its k-point to the true top, and the gap of 2.1 eV is HSE06's by our DFT code. These values leave out spin–orbit coupling, which narrows the ground state's gap by 0.17 eV.", "The defect is neutral at every Fermi level, with no level found in the gap. No positive state was found to be stable in the gap. No negative state was found to be stable in the gap.", "Counting from the valence-band top, the study from r²SCAN+rVV10's energies, in the same gap, has no level in the gap.", "At a charge of 0, it has 4 Zn at 2.60 Å, where Se had 4 Zn at 2.45 to 2.48 Å.", "Another form of this crystal is 4 meV per atom lower, so this one may be unstable to a distortion that this supercell can't hold."]}, "run_times": {"this_property": ["Our DFT code, r²SCAN single point, 2 runs (8 atoms): 9 s (60 k-points) and 20 s (192 k-points) on 4 vCPUs (AMD EPYC).", "Our DFT code, r²SCAN single point with band energies, 4 runs (8 atoms): from 11 s (60 k-points, bands at 15 k-points) to 27 s (60 k-points, bands at 108 k-points) on 4 vCPUs (AMD EPYC), summing to 63 s.", "Our DFT code, HSE06 single point with band energies (8 atoms, 64 k-points, bands at 1 k-point): 72 s on 16 vCPUs (AMD EPYC).", "Our DFT code, r²SCAN DFPT Γ-point phonons, permittivity and Born charges with their ground state (8 atoms, 80 k-points, 480-point k-mesh for the density and further k-points of its own for the field's response): 2.2 min on 16 vCPUs (AMD EPYC).", "pydefect, finite-size charge corrections, 11 runs: 2 to 3 s each on 4 vCPUs (Intel Xeon), summing to 23 s.", "Its runs, timed or not, include those on the perfect crystal, and the semilocal search for the defect's structures."]}}